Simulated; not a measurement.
{"formula": "YAgSe2", "space_group": "R-3m", "property": "relaxed structure and formation energy", "method": {"name": "r²SCAN+rVV10", "program": "dft"}, "notes": ["A learned potential took the relaxation's first steps, and DFT finished it. No distortion of lower symmetry was looked for, except any that an order of spins or orbitals brings, so the crystal may be unstable against one.", "The hull is built from a list of measured and predicted phases of these elements, in the same method. Most of those were relaxed by a learned potential and then loosely by DFT, which in a few left the potential's cell as it was.", "In our tests the cohesive energies of 22 transition metals missed by 0.4 eV per atom on average, and a compound carries its elements' errors in proportion.", "The formation energy is relative to fcc Ag, hcp Y (ferromagnetic in r²SCAN+rVV10, unlike the real metal; the moments lower that metal by about 40 meV per Y atom) and trigonal Se.", "r²SCAN+rVV10 puts Cu's and Ag's filled d levels too high, so such a compound's gap is typically 0.6 to 1.1 eV too narrow, and can close."], "caution": "Some of these results are doubtful; see the notes after them.", "values": {"formation_energy_eV_per_atom": -1.309, "energy_above_hull_meV_per_atom": 122, "cohesive_energy_eV_per_atom": 4.54, "band_gap_eV": 1.85, "gap_is_direct": false, "least_direct_gap_eV": 2.28, "density_g_per_cm3": 4.91, "volume_Å3_per_atom": 29.97, "magnetic_order": "none", "dimensions_of_bonding": 3, "is_polar": false, "nearest_neighbours_Å": {"Ag–Se": 2.45, "Y–Se": 2.85}, "neighbours": {"Ag": "2 Se at 2.45 Å (180° apart)", "Y": "6 Se at 2.85 Å [YSe₆ octahedron, angles 86 to 94°]", "Se": "1 Ag at 2.45 Å and 3 Y at 2.85 Å"}, "lowest_mixture_of_other_formulas": [{"formula": "Y2Se3", "space_group": "Fddd", "share_of_atoms": 0.625, "formation_energy_eV_per_atom": -2.192, "structure_is_from": "the Materials Project"}, {"formula": "Ag2Se", "space_group": "P2_12_12_1", "share_of_atoms": 0.375, "formation_energy_eV_per_atom": -0.125, "structure_is_from": "the Materials Project"}], "energy_above_that_mixture_meV_per_atom": 108}, "measured": ["Measured on AgYSe2 (orthorhombic, AgErSe2 type, P212121): density 5.79 g/cm³ (X-ray density)."], "structure": {"cell": {"a": 4.178, "c": 23.793}, "sites": [["Ag", "3a", 0, 0, 0], ["Y", "3b", 0, 0, 0.5], ["Se", "6c", 0, 0, 0.103]], "relaxed_in": "r²SCAN+rVV10", "before_relaxation": {"source": "a calculated one from the Alexandria database", "space_group": "R-3m", "cell": {"a": 4.254, "c": 23.915}, "sites": [["Ag", "3a", 0, 0, 0], ["Y", "3b", 0, 0, 0.5], ["Se", "6c", 0, 0, 0.1038]]}}, "notes_on_the_results": {"notes": ["Through its 6 Se, Y shares edges with 6 Y. That count leaves out Ag.", "The crystal lies 122 meV per atom above another structure of this formula, one built by analogy with a form of YAgTe₂, in space group P-42_1m. That structure has a formation energy of −1.430 eV per atom and 24.2 Å³ per atom, and is listed with 8 atoms in its primitive cell. On its own mesh of k-points, that structure's gap is 1.3 eV in r²SCAN+rVV10.", "Another structure of this formula, one from the Materials Project in space group P2_12_12_1, lies 109 meV per atom below the crystal.", "No moments survive from a start with parallel spins.", "The band gap is indirect, from the zone-boundary point k = (0, 0, 1.5) to Γ. The least direct gap lies at Γ. Here k is in the reciprocal axes of the conventional cell."], "on_the_method": {"known_error": "On compounds with a large volume per atom in our tests, it missed measured formation enthalpies by 0.06 eV per atom and volumes by 1.7% on average. Its competing phases and elements may have used any of our builds. Put on one zero, their energies agreed within 0.13 meV per atom in nine of ten, but about one magnetic run in fifty ended in another state."}}, "run_times": {"relaxation_and_ground_state": ["The learned potential PET-MAD, first guess at the structure, which DFT may not use (4 atoms): 14 s on 4 vCPUs (Intel Xeon).", "r²SCAN+rVV10 single point, 2 runs (4 atoms): 7 s (392 k-points) and 10 s (81 k-points, spin-polarised) on 4 vCPUs (Intel Xeon).", "r²SCAN+rVV10 relaxation (4 atoms, 81 k-points, 5 steps): 8 s on 4 vCPUs (Intel Xeon).", "r²SCAN+rVV10 single point with band energies, 3 runs (4 atoms, 100 k-points): from 3 s (bands at 7 k-points) to 7 s (bands at 68 k-points) on 4 vCPUs (Intel Xeon), summing to 14 s.", "Together these used 3.5 vCPU-minutes."]}}